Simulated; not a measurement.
{"formula": "La4YCu5", "space_group": "P4/mmm", "property": "electric field gradients and quadrupole couplings", "method": {"name": "r²SCAN", "program": "dft", "known_error": "In our tests on 74 crystals, 83 quadrupole couplings of various elements lay typically 10% from the measured ones, and within 25% four times in five, though small ones can be far off."}, "caution": "Some of these results are doubtful; see the notes after them.", "values": {"sites": null}, "structure": {"cell": {"a": 3.599, "c": 18.157}, "sites": [["La", "2g", 0, 0, 0.1945], ["La", "2g", 0, 0, 0.3984], ["Y", "1a", 0, 0, 0], ["Cu", "1d", 0.5, 0.5, 0.5], ["Cu", "2h", 0.5, 0.5, 0.0854], ["Cu", "2h", 0.5, 0.5, 0.2969]], "relaxed_in": "r²SCAN", "starting_structure": "a calculated one from the Alexandria database"}, "ground_state": {"method": "r²SCAN", "program": "dft", "energy_above_hull_meV_per_atom": 49, "magnetic_order": "none"}, "notes_on_the_results": {"notes": ["The gradients are for atoms at rest. Vzz is the tensor's principal value of largest size, in 10²¹ V/m², and η its asymmetry. C_Q is the size of eQVzz/h, for ⁶³Cu, which has spin 3/2 and Q = −220 mb (Stone, IAEA, INDC(NDS)-0833, 2021). A site's number counts its element's sites in the structure's order. None is given as a value, since a gradient at Cu didn't settle.", "At Cu1, Vzz = +0.185 along c and η = 0, so ⁶³Cu has C_Q = 0.981 MHz and its NQR line at 0.491 MHz. A coarser mesh of k-points changes it by 13%.", "At Cu2, Vzz = −0.54 along c (towards a neighbouring Cu) and η = 0, so ⁶³Cu has C_Q = 2.88 MHz and its NQR line at 1.44 MHz. A coarser mesh of k-points changes it by 7%.", "The gradient at Cu3 didn't settle, since its Vzz of about +0.15 changes by 0.04 on a coarser mesh of k-points.", "By Löwdin's projections, Cu1's d orbitals hold 9.69 electrons, and dxy + dx²−y² − (dxz + dyz)/2 − dz² is 0.00, with z along the axis of Vzz; Cu2's d orbitals hold 9.70 electrons, and dxy + dx²−y² − (dxz + dyz)/2 − dz² is 0.00, with z along the axis of Vzz. These counts move charge from anions to cations, so they compare only between sites with like neighbours, and to about 0.03 electron. A positive imbalance makes Vzz more positive, but uneven p orbitals, which aren't counted, often outweigh it.", "Vzz at other sites: La1 −3.67, La2 −2.50, Y +4.47.", "At another element's site that isn't called unsure, a coarser mesh of k-points may change the gradient by up to a quarter, or by 0.04 × 10²¹ V/m² where it is small."]}, "run_times": {"this_property": ["r²SCAN single point with electric field gradients (10 atoms, 1,734 k-points): 28 s on 16 vCPUs (AMD EPYC).", "r²SCAN single point with electric field gradients (10 atoms, 784 k-points): 34 s on 4 vCPUs (AMD EPYC).", "r²SCAN single point (10 atoms, 392 k-points): 26 s on 4 vCPUs (AMD EPYC).", "Together these used 11 vCPU-minutes."]}}